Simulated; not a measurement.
{"formula": "Ba2TbTaO6", "space_group": "Fm-3m", "property": "band gap", "method": {"name": "HSE06, without phonons or spin–orbit coupling, but for the values that name the coupling", "program": "our DFT code"}, "notes": ["Real 4f levels can lie within the gap, and absorb light below it.", "The remaining notes are on the crystal's structure and ground state.", "Tb is calculated as trivalent, with its 4f electrons held in the core, so their moment and levels are left out. Its PAW file is pslibrary's, regenerated with an added f projector that was set by agreement with VASP.", "The ground state's values with spin–orbit coupling are our DFT code's without it, plus the changes that VASP finds in r²SCAN, since our DFT code can't add it with our PAW files that hold 4f electrons in the core."], "caution": "The crystal's structure or ground state is in some doubt; see the notes after the results.", "values": {"band_gap_eV": 4.96, "gap_type": "direct", "valence_top_at": "Γ", "conduction_bottom_at": "Γ", "least_direct_gap_eV": 4.96, "band_gap_with_spin_orbit_eV": 4.85, "least_direct_gap_with_spin_orbit_eV": 4.85}, "structure": {"cell": {"a": 8.484}, "sites": [["Ba", "8c", 0.25, 0.25, 0.25], ["Tb", "4a", 0, 0, 0], ["Ta", "4b", 0.5, 0.5, 0.5], ["O", "24e", 0.2651, 0, 0]], "relaxed_in": "r²SCAN", "starting_structure": "a calculated one from the Materials Project"}, "ground_state": {"method": "r²SCAN", "program": "our DFT code", "energy_above_hull_meV_per_atom": 0, "band_gap_eV": 3.99, "band_gap_with_spin_orbit_eV": 3.88, "magnetic_order_without_4f_moments": "none"}, "notes_on_the_results": {"notes": ["The gap with spin–orbit coupling is HSE06's, less the 0.11 eV that the coupling takes from the gap in VASP's r²SCAN on this structure. That is only an estimate, and may be too wide, since VASP's band edges weren't searched for. The least direct gap with it is estimated in the same way. The coupling can't be added in our DFT code, since our PAW files with 4f electrons in the core are only scalar-relativistic.", "The remaining notes are on the crystal's structure and ground state.", "Tb's filled 4f level can really lie above the anions' bands, and narrow the gap greatly. Tb₂O₃'s measured optical gap is 3.8 eV (quoted by Gillen et al., arXiv:1208.0503), while in our test HSE06 gave 5.1 with Tb's 4f shell frozen.", "The ground state's band edges weren't searched for again with spin–orbit coupling, so its gap with that may be too wide."], "on_the_method": {"known_error": "In our tests on 35 oxides of early transition metals to which it gave over 4 eV, HSE06's gap was always wider than the measured one, mostly an edge of absorption, by 1.0 eV on average."}}, "run_times": {"this_property": ["Our DFT code, HSE06 single point (10 atoms, 4×4×4 k-mesh): 17 s on 16 vCPUs (Intel Xeon)."]}}